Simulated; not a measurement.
{"series": "IrCp(CO)2* → IrCp(CO)* + CO* (Cp is cyclopentadienyl, C5H5) on Ir(211)", "what_changes": "the layer that covers the face", "about": "These values are gathered from the members' own records, and the series may have further members that aren't given here. A pair of members is compared in the methods that have both. The methods disagree on it if two put it in opposite orders, each by more than any stated margin, and it's otherwise too close to tell if one is within that margin. Signs are counted likewise. A percentage is null where the mean size is within the margin. Agreement between methods doesn't show that they're right.", "quantities": [{"quantity": "the top above the free molecule, in eV", "methods_and_checks": ["Plane-wave PAW DFT. rev-vdW-DF2 made the structures and vibrations, from starts that learned potentials proposed, and r²SCAN+rVV10, optB88-vdW and RPBE are single points on those structures. optB88-vdW is close kin to rev-vdW-DF2, so their agreement shows little. RPBE has no dispersion, so it binds large fragments too weakly, to the slab and to each other. A star marks what is adsorbed. Energies are electronic, with no zero-point energy unless they say so. PET-MAD ran with D3 dispersion. A covered cell keeps its whole layer, and no barrier to getting through that is counted. Against 15 barriers of small molecules on Ru, Rh, Ir and NiAl, derived from measurements (three are those of functionals that match molecular beams, one of them RPBE), the mean absolute error was 0.41 eV (46% of the mean size) in rev-vdW-DF2, 0.50 (55%) in r²SCAN+rVV10, 0.35 (39%) in optB88-vdW and 0.16 (18%) in RPBE. On average rev-vdW-DF2 put the 7 from the gas 0.56 eV (77%) too low, the 5 splittings on the surface 0.29 eV (31%) too low and the 3 recombinations 0.28 eV (22%) too high. In rev-vdW-DF2, 29 differences between them of over 0.2 eV (0.87 on average) were 58% off, and 86% had the right sign. So rev-vdW-DF2 missed our pass mark (0.2 eV and 25%, with differences under 50% off and 85% right in sign). RPBE met it. Trends between faces are barely tested. No measured case had a halogen, a precursor or a large ligand, or was on Mo or a silicide. That check is of clean faces. Among spectators only two values were checked, water's binding among O on Ru and CO's barrier to burning among O on Rh (with 0.44 of a layer, against the measured 0.5), and the mean absolute error was 0.18 eV (20% of the mean size) in rev-vdW-DF2, 0.33 (37%) in r²SCAN+rVV10, 0.18 (21%) in optB88-vdW and 0.27 (30%) in RPBE. These are too few for a pass."], "members": [{"member": "none", "rev-vdW-DF2": -4.83, "r²SCAN+rVV10": -5.45, "optB88-vdW": -4.67, "RPBE": -2.61}, {"member": "(Cp)*, 3 in the cell, or 1.6 a nm² (Cp is cyclopentadienyl, C5H5)", "note": "Its own record lists doubts.", "rev-vdW-DF2": -4.56, "r²SCAN+rVV10": -5.11, "optB88-vdW": -4.57, "RPBE": -2.12}, {"member": "H*, 10 in the cell, or 5.5 a nm²", "note": "Its own record lists doubts.", "rev-vdW-DF2": -3.56, "r²SCAN+rVV10": -4.16, "optB88-vdW": -3.35, "RPBE": -1.13}, {"member": "CO*, 14 in the cell, or 7.7 a nm²", "note": "Its own record lists doubts.", "rev-vdW-DF2": -2.85, "r²SCAN+rVV10": -3.55, "optB88-vdW": -2.75, "RPBE": 0.8}, {"member": "NH*, 14 in the cell, or 7.7 a nm²", "note": "Its own record lists doubts.", "rev-vdW-DF2": -2.46, "r²SCAN+rVV10": -3.14, "optB88-vdW": -2.31, "RPBE": 0.56}, {"member": "O*, 14 in the cell, or 7.7 a nm²", "note": "Its own record lists doubts.", "rev-vdW-DF2": -2.09, "r²SCAN+rVV10": -2.84, "optB88-vdW": -1.94, "RPBE": 0.97}], "agreement": {"margin": 0.05, "all methods but RPBE": {"on_each_member's_sign": {"agree": 6, "disagree": 0}, "on_each_pair's_order": {"agree": 15, "disagree": 0}}, "all methods": {"on_each_member's_sign": {"agree": 3, "disagree": 3}, "on_each_pair's_order": {"agree": 14, "disagree": 1}}, "r²SCAN+rVV10 against rev-vdW-DF2": {"on_each_member's_sign": {"agree": 6, "disagree": 0}, "on_each_pair's_order": {"agree": 15, "disagree": 0}, "mean_difference": -0.65, "mean_absolute_difference_as_percent_of_the_mean_size": 19.2, "mean_absolute_difference_in_changes_between_members_as_percent_of_their_mean_size": 6.6}, "optB88-vdW against rev-vdW-DF2": {"on_each_member's_sign": {"agree": 6, "disagree": 0}, "on_each_pair's_order": {"agree": 15, "disagree": 0}, "mean_difference": 0.127, "mean_absolute_difference_as_percent_of_the_mean_size": 3.8, "mean_absolute_difference_in_changes_between_members_as_percent_of_their_mean_size": 6.2}, "RPBE against rev-vdW-DF2": {"on_each_member's_sign": {"agree": 3, "disagree": 3}, "on_each_pair's_order": {"agree": 14, "disagree": 1}, "mean_difference": 2.8, "mean_absolute_difference_as_percent_of_the_mean_size": 82.7, "mean_absolute_difference_in_changes_between_members_as_percent_of_their_mean_size": 46.5}}}]}